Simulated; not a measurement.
{"formula": "CaY2Al", "space_group": "P4/mmm", "property": "orbital make-up of the electronic states", "method": {"name": "r²SCAN, with Löwdin's projections of the states", "program": "our DFT code", "known_error": "In our tests on 61 crystals, our DFT code and VASP agreed within 0.05 eV on a centre and 1 point on a share nine times in ten, but another choice of orbitals often changes a share by 10 to 60% of itself, and typically moves a centre by 0.1 eV, or by 0.3 for an early metal's d and 0.7 for a metal's p."}, "notes": ["Our DFT code projects the states on free atoms' orbitals, made orthogonal by Löwdin's method, and our own script averages over energy, so counts and shares are approximate.", "A shell's centre is the mean energy of the middle 80% of its filled states, over all its element's atoms, and its marks are the means around their 10% and 90% points. Its count includes its share of the bonds, so a formally empty shell has one too.", "Energies are from the Fermi level, and states are counted down to −17 eV. A shell may have gaps between its marks, so its centre is a mean and needn't be a level. Weight in a distant band can pull a mark far out, and the centre too.", "Densities of states are of both spins, and are converged to about 5%, except beside narrow peaks and in dips. Those at the Fermi level are averaged over about 0.1 eV, so beside a steep edge they take in its tail.", "The rest of the states lies in shells that aren't named, such as most elements' outer s, or in no orbital, as between the atoms. Most metals' empty p shells aren't projected on, so their neighbours' counts and shares take in part of that weight.", "The empty d shell of Ca is projected on for the shares, and not for the counts.", "The d shells of Ca and Y are wide enough to take in part of the neighbours' states, so their weight in the filled states and at the Fermi level can be too high."], "caution": "The crystal's structure or ground state is in some doubt; see the notes after the results.", "structure": {"cell": {"a": 3.542, "c": 9.744}, "sites": [["Ca", "1a", 0, 0, 0], ["Y", "2h", 0.5, 0.5, 0.3088], ["Al", "1b", 0, 0, 0.5]], "relaxed_in": "r²SCAN", "starting_structure": "a calculated one from the Alexandria database"}, "values": {"filled_shells": {"Y 4d": {"electrons_per_atom": 2.1, "centre_eV": -1.28, "lower_mark_eV": -3.8, "upper_mark_eV": -0.2}, "Al 3p": {"electrons_per_atom": 2.3, "centre_eV": -1.95, "lower_mark_eV": -4.3, "upper_mark_eV": -0.5}}, "states_at_the_fermi_level_per_eV_per_atom": 0.72, "mean_states_per_eV_per_atom_in_ranges_from_the_fermi_level": {"−1.5 to 0 eV": 0.81, "−0.3 to 0 eV": 0.76, "0 to 0.3 eV": 0.8, "0 to 1.5 eV": 1.12}, "shares_at_the_fermi_level_percent": {"Y 4d": 58, "Ca 3d": 18, "Al 3p": 7, "the rest": 17}, "states_at_the_fermi_level_per_eV_per_atom_of_its_element": {"Ca 3d": 0.52, "Y 4d": 0.83, "Al 3p": 0.21}}, "ground_state": {"method": "r²SCAN", "program": "our DFT code", "energy_above_hull_meV_per_atom": 89, "magnetic_order": "ferromagnetic", "kind_of_order_is_decided_in_this_method": false}, "notes_on_the_results": {"notes": ["Within 1.5 eV of the Fermi level the density of states, per eV and atom and averaged over about 0.1 eV, is highest (1.42) at +1.20 eV. Within 1.5 eV of the Fermi level it is lowest (0.60) at −0.95 eV.", "The remaining notes are on the crystal's structure and ground state.", "The magnetic order is undecided, since no order with opposed spins was tried. DFT often gives a metal weak moments that the real one lacks, so this one's may not be real."]}, "run_times": {"this_property": ["Our DFT code, r²SCAN single point with density of states, 2 runs (4 atoms, 400 k-points, 2,527-point k-mesh for the density of states, spin-polarised): 16 to 23 s each on 16 vCPUs (AMD EPYC).", "Of these, the runs added for the analysis of the shells (methods run: r²SCAN) used 4.3 vCPU-minutes.", "Of these, the runs added for the analysis of the Fermi level (methods run: r²SCAN) used 6.1 vCPU-minutes.", "A calculation may also rest on runs that weren't added for it."]}}